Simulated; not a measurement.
{"formula": "GdC2", "space_group": "I4/mmm", "property": "relaxed structure and formation energy", "method": {"name": "r²SCAN", "program": "dft", "known_error": "On alloys and other crystals with few anions or none in our tests, it missed measured formation enthalpies by 0.05 eV per atom and volumes by 1.5% on average. Its competing phases and elements may have used one too. Put on one zero, their energies agreed within 0.13 meV per atom in nine of ten, but about one magnetic run in fifty ended in another state."}, "notes": ["A learned potential took the relaxation's first steps, and DFT finished it. No distortion of lower symmetry was looked for, except any that an order of spins or orbitals brings, so the crystal may be unstable against one.", "The hull is built from a list of measured and predicted phases of these elements, in the same method. Most of those were relaxed by a learned potential and then loosely by DFT, which in a few left the potential's cell as it was.", "The states at the Fermi level are averaged over about 0.1 eV.", "A real form can lie above another if it is made at high pressure or temperature. DFT can also misrank two forms, as r²SCAN puts rutile above anatase, and hcp Co above bcc.", "r²SCAN can choose the wrong magnetic order in a metal."], "structure": {"cell": {"a": 3.723, "c": 6.266}, "sites": [["Gd", "2a", 0, 0, 0], ["C", "4e", 0, 0, 0.397]], "relaxed_in": "r²SCAN", "before_relaxation": {"source": "a calculated one from the Materials Project", "space_group": "I4/mmm", "cell": {"a": 3.723, "c": 6.265}, "sites": [["Gd", "2a", 0, 0, 0], ["C", "4e", 0, 0, 0.3968]]}}, "values": {"formation_energy_eV_per_atom": -0.309, "energy_above_hull_meV_per_atom": 31, "cohesive_energy_eV_per_atom": 6.73, "band_gap_eV": 0.0, "states_at_fermi_level_per_eV_per_atom": 0.26, "unenhanced_sommerfeld_coefficient_mJ_per_K2_per_mol_of_atoms": 0.6, "density_g_per_cm3": 6.93, "volume_Å3_per_atom": 14.48, "magnetic_order": "antiferromagnetic", "kind_of_order_is_decided_in_this_method": true, "net_moment_μB_per_formula_unit": 0.0, "dimensions_of_bonding": 3, "is_polar": false, "nearest_neighbours_Å": {"C–C": 1.29, "Gd–C": 2.49}, "neighbours": {"Gd": "10 C (2 at 2.49 and 8 at 2.71 Å) and 4 Gd at 3.72 Å", "C": "1 C at 1.29 Å and 5 Gd (1 at 2.49 and 4 at 2.71 Å)"}, "lowest_mixture_of_other_formulas": [{"formula": "Gd4C7", "space_group": "P2_1/c", "share_of_atoms": 0.917, "formation_energy_eV_per_atom": -0.361, "structure_is_from": "our own calculations"}, {"formula": "C", "share_of_atoms": 0.083}], "energy_above_that_mixture_meV_per_atom": 22}, "measured": ["Measured: density 6.9 g/cm³.", "Measured: density 6.94 g/cm³ (X-ray density).", "Measured: formation enthalpy -0.361 eV/atom (298 K).", "Measured: formation enthalpy -25 kcal/mol, or -0.361 eV/atom (298 K).", "Measured: formation enthalpy -101.2 kJ/mol (298 K, solid-state galvanic cell)."], "notes_on_the_results": {"notes": ["Through its 10 C, Gd shares faces with 4 Gd, and edges with 12 Gd.", "The formation energy is relative to ferromagnetic hcp Gd and graphite.", "The crystal lies 31 meV per atom above another structure of this formula, one from our own calculations in space group Immm. That structure has a formation energy of −0.339 eV per atom and 14.2 Å³ per atom, and is listed with 9 atoms in its primitive cell. On its own mesh of k-points, that structure's gap is zero in r²SCAN.", "The relaxed crystal is itself among the listed phases, one from the Materials Project, and the Materials Project or the COD lists a sample in its space group."]}, "run_times": {"relaxation_and_ground_state": ["r²SCAN single point, 10 runs (spin-polarised): from 5 s (3 atoms, 200 k-points) to 24 s (12 atoms, 216 k-points, light settings) on 4 vCPUs, summing to 2.1 min.", "r²SCAN single point (6 atoms, 2,744 k-points, spin-polarised): 8 s on 16 vCPUs (AMD EPYC).", "r²SCAN relaxation, 3 runs (spin-polarised): from 7 s (3 atoms, 800 k-points, 5 steps) to 33 s (3 atoms, 5,488 k-points, 5 steps) on 4 vCPUs, summing to 51 s.", "r²SCAN single point with band energies (6 atoms, 2,744 k-points, bands at 233 k-points, spin-polarised): 16 s on 16 vCPUs (Intel Xeon).", "Together these used 18 vCPU-minutes."]}}